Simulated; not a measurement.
{"formula": "Sr2RhPtSn4", "space_group": "Amm2", "property": "relaxed structure and formation energy", "method": {"name": "r²SCAN", "program": "dft", "known_error": "On alloys and other crystals with few anions or none in our tests, it missed measured formation enthalpies by 0.05 eV per atom and volumes by 1.5% on average. Its competing phases and elements may have used any of our builds. Put on one zero, their energies agreed within 0.13 meV per atom in nine of ten, but about one magnetic run in fifty ended in another state."}, "notes": ["A learned potential took the relaxation's first steps, and DFT finished it. No distortion of lower symmetry was looked for, except any that an order of spins or orbitals brings, so the crystal may be unstable against one.", "The values with spin–orbit coupling rest on a further run, with no atom moved. All the others leave it out.", "The hull is built from a list of measured and predicted phases of these elements, in the same method. Most of those were relaxed by a learned potential and then loosely by DFT, which in a few left the potential's cell as it was.", "In our tests the cohesive energies of 22 transition metals missed by 0.4 eV per atom on average, and a compound carries its elements' errors in proportion.", "The states at the Fermi level are averaged over about 0.1 eV.", "A label such as Sr1 counts that element's sites, in the structure's order.", "The formation energy is relative to fcc Sr (ferromagnetic in r²SCAN, unlike the real metal; the moments lower that metal by about 8 meV per Sr atom), fcc Rh, fcc Pt and grey Sn.", "Our list of phases has no other structure of this formula, so none was compared.", "r²SCAN puts grey tin, the reference for Sn, about 0.1 eV per atom too far below white tin, the metal (against the real difference in Mehl et al., arXiv:2010.07168). So a metal's formation energy can be about 0.1 eV too high for each Sn atom, as our fit to measured intermetallics also finds, with a wide scatter. That changes its energy above the hull only where elemental Sn is a competing phase."], "values": {"formation_energy_eV_per_atom": -0.738, "energy_above_hull_meV_per_atom": 8, "cohesive_energy_eV_per_atom": 4.21, "band_gap_eV": 0.0, "states_at_fermi_level_per_eV_per_atom": 0.37, "unenhanced_sommerfeld_coefficient_mJ_per_K2_per_mol_of_atoms": 0.87, "density_g_per_cm3": 7.92, "volume_Å3_per_atom": 24.85, "magnetic_order": "none", "formation_energy_with_spin_orbit_eV_per_atom": -0.73, "band_gap_with_spin_orbit_eV": 0.0, "states_at_fermi_level_with_spin_orbit_per_eV_per_atom": 0.37, "dimensions_of_bonding": 3, "is_polar": true, "nearest_neighbours_Å": {"Rh–Sn": 2.74, "Pt–Sn": 2.78, "Sr–Rh": 3.21, "Sr–Pt": 3.23}, "neighbours": {"Sr1": "3 Rh (1 at 3.21 and 2 at 3.47 Å), 10 Sn (4 at 3.36, 4 at 3.67 and 2 at 3.71 Å) and 2 Sr at 4.09 Å", "Sr2": "3 Pt (1 at 3.23 and 2 at 3.46 Å), 10 Sn (4 at 3.39, 2 at 3.70 and 4 at 3.72 Å) and 2 Sr at 4.09 Å", "Rh": "6 Sn (2 at 2.74 and 4 at 2.75 Å) and 3 Sr (1 at 3.21 and 2 at 3.47 Å)", "Pt": "6 Sn (4 at 2.78 and 2 at 2.80 Å) and 3 Sr (1 at 3.23 and 2 at 3.46 Å)", "Sn1": "2 Rh at 2.75 Å, 1 Pt at 2.80 Å, 3 Sn (1 at 3.03 and 2 at 3.21 Å) and 5 Sr (2 at 3.39, 2 at 3.67 and 1 at 3.71 Å)", "Sn2": "1 Rh at 2.74 Å, 2 Pt at 2.78 Å, 3 Sn (1 at 3.14 and 2 at 3.21 Å) and 5 Sr (2 at 3.36, 1 at 3.70 and 2 at 3.72 Å)"}, "lowest_mixture_of_other_formulas": [{"formula": "SrPtSn2", "space_group": "Cmcm", "share_of_atoms": 0.5, "formation_energy_eV_per_atom": -0.806, "structure_is_by_analogy": true}, {"formula": "SrRhSn2", "space_group": "Cmcm", "share_of_atoms": 0.5, "formation_energy_eV_per_atom": -0.685, "structure_is_by_analogy": true}], "energy_above_that_mixture_meV_per_atom": 8}, "structure": {"cell": {"a": 7.682, "b": 4.379, "c": 11.817}, "sites": [["Sr", "2a", 0, 0, 0], ["Sr", "2b", 0.5, 0, 0.1182], ["Rh", "2a", 0, 0, 0.2717], ["Pt", "2b", 0.5, 0, 0.8449], ["Sn", "4c", 0.1972, 0, 0.7134], ["Sn", "4c", 0.2956, 0, 0.4015]], "relaxed_in": "r²SCAN", "before_relaxation": {"source": "a calculated one from the Open Quantum Materials Database", "space_group": "Amm2", "cell": {"a": 7.732, "b": 4.434, "c": 11.575}, "sites": [["Sr", "2a", 0, 0, 0], ["Sr", "2b", 0.5, 0, 0.1277], ["Rh", "2a", 0, 0, 0.2741], ["Pt", "2b", 0.5, 0, 0.8523], ["Sn", "4c", 0.1979, 0, 0.713], ["Sn", "4c", 0.2951, 0, 0.4112]]}}, "notes_on_the_results": {"notes": ["No lower state came from starting with parallel or opposed spins."]}, "run_times": {"relaxation_and_ground_state": ["The learned potential PET-MAD, first guess at the structure, which DFT may not use (8 atoms): 14 s on 4 vCPUs (AMD EPYC).", "r²SCAN single point, 6 runs (8 atoms): from 13 s (162 k-points, light settings) to 37 s (540 k-points) on 4 vCPUs (AMD EPYC), summing to 2.1 min.", "r²SCAN single point, 4 runs (16 atoms, 96 k-points, spin-polarised, light settings): 20 to 22 s each on 16 vCPUs (AMD EPYC), summing to 86 s.", "r²SCAN relaxation, 2 runs (8 atoms): 17 s (240 k-points, 6 steps) and 23 s (540 k-points, 5 steps) on 16 vCPUs (AMD EPYC).", "r²SCAN single point with band energies (8 atoms, 240 k-points, bands at 208 k-points): 15 s on 16 vCPUs (AMD EPYC).", "r²SCAN single point with density of states (8 atoms, 96 k-points, 768-point k-mesh for the density of states): 30 s on 4 vCPUs (AMD EPYC).", "r²SCAN+SOC single point with density of states (8 atoms, 96 k-points, 768-point k-mesh for the density of states): 34 s on 16 vCPUs (AMD EPYC).", "Together these used 58 vCPU-minutes."]}}